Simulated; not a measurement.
{"formula": "NaBa3US6", "space_group": "R-3c", "property": "electric field gradients and quadrupole couplings", "method": {"name": "r²SCAN+rVV10", "program": "dft", "known_error": "In our tests on 74 crystals, none a known magnet or with a U, 83 quadrupole couplings lay typically 10% from the measured ones, but small ones can be far off, and in four salts with nearly degenerate d orbitals Fe's Mössbauer splittings were mostly 1.6 to 3 times too large."}, "notes": ["The gradients are for atoms at rest. Vzz is the tensor's principal value of largest size. A coupling is the size of eQVzz/h, for the isotope's tabulated quadrupole moment Q (Stone, IAEA, INDC(NDS)-0833, 2021).", "Spin–orbit coupling is left out, which can move the gradients at and beside U. In our tests it moved some heavy elements' by next to nothing, and Bi's in Bi₂Se₃ by over half.", "The gradients are those of the magnetic state, whose order, uneven filling of the orbitals or slight distortion can give a site a gradient or an asymmetry that the structure's symmetry forbids. Where it makes a site's atoms differ, the largest is given. An NQR line leaves out the hyperfine field of that order, which would split it.", "The remaining notes are on the crystal's structure and ground state.", "A partly filled 5f shell has several states in r²SCAN, and a calculation can end in one that is up to 0.1 eV per atom above the lowest, with another gap and another ranking of the magnetic orders.", "The ground state's moments on uranium are the spins alone, without the orbital moments that spin–orbit coupling brings. The real moments on uranium, and their order, may be quite different, or they may vanish.", "r²SCAN puts the filled 5f levels of uranium too high and the empty ones too low, so the real gap may be much wider than r²SCAN's.", "With spin–orbit coupling a gap in r²SCAN+rVV10 is usually too narrow, so it needn't be nearer the real one than the gap without.", "r²SCAN+rVV10 can choose the wrong magnetic order, or give one to a crystal that really has none."], "caution": "Some of these results are doubtful; see the notes after them.", "structure": {"cell": {"a": 12.177, "c": 14.316}, "sites": [["Na", "6a", 0, 0, 0.25], ["Ba", "18e", 0.371, 0, 0.25], ["U", "6b", 0, 0, 0], ["S", "36f", 0.026, 0.186, 0.3932]], "relaxed_in": "r²SCAN+rVV10", "starting_structure": "a guess, made by putting other elements into another crystal's structure, and relaxing or resizing it with learned potentials"}, "values": {"sites": {"Na": {"Vzz_1e21_V_per_m2": -0.75, "asymmetry": 0.0, "Vzz_axis": "along c", "isotope": "23Na", "quadrupole_coupling_size_MHz": 1.88, "highest_NQR_line_MHz": 0.942}, "Ba": {"Vzz_1e21_V_per_m2": -6.18, "asymmetry": 0.71, "isotope": "137Ba", "quadrupole_coupling_size_MHz": 35.3, "highest_NQR_line_MHz": 19.1}, "U": {"Vzz_1e21_V_per_m2": null}, "S": {"Vzz_1e21_V_per_m2": -0.85, "asymmetry": 0.95, "isotope": "33S", "quadrupole_coupling_size_MHz": 1.42, "highest_NQR_line_MHz": 0.813}}}, "ground_state": {"method": "r²SCAN+rVV10", "program": "dft", "energy_above_hull_meV_per_atom": 0, "magnetic_order": "antiferromagnetic"}, "notes_on_the_results": {"notes": ["In 10²¹ V/m², Vzz comes out as −0.59 (asymmetry 0.00) at U. That isn't given as a value, since the f shell may be partly filled, and this calculation can't be relied on for which of its orbitals are filled.", "Where the asymmetry is near 1, Vzz's sign and axis say little.", "The remaining notes are on the crystal's structure and ground state.", "The spins lie 7.2 Å or more apart and hardly couple, so they would be paramagnetic at all but the lowest temperatures."]}, "run_times": {"this_property": ["r²SCAN+rVV10 single point with electric field gradients (22 atoms, 80 k-points, spin-polarised): 48 s on 16 vCPUs (Intel Xeon)."]}}